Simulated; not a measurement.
{"formula": "Ca3Ni2Si4O14", "space_group": "C2/c", "property": "magnetic ground state among collinear orders", "method": {"name": "r²SCAN+U (U = 2.4 eV on Ni)", "program": "dft", "known_error": "On oxides and halides with a U in our tests, it told rightly whether a magnet has a net moment or is an antiferromagnet in 158 of 184, missed measured ordered moments by 0.3 μB on average, and gave an order to 10 of 11 that really have none. Its competing phases and elements may have used any of our builds. Put on one zero, their energies agreed within 0.13 meV per atom in nine of ten, but about one magnetic run in fifty ended in another state."}, "notes": ["The moments are spins alone, and a site's is that within a sphere whose radius is about 0.4 of its atom's shortest bond.", "A label such as Ni1 counts that element's sites, in the structure's order.", "In our tests on oxides, the gap in r²SCAN with a U missed measured ones by 0.5 eV on average, and was about as often too wide as too narrow."], "caution": "Some of these results are doubtful; see the notes after them.", "values": {"magnetic_order": "ferromagnetic", "kind_of_order_is_decided_in_this_method": false, "net_moment_μB_per_formula_unit": 2.0, "magnetisation_T": 0.089, "site_moments_μB": {"Ni1": 1.01, "Ni2": 1.02, "O2": -0.15, "O4": 0.07}, "list_of_orders": [{"order": "spins opposed in none of the Ni1–Ni2 pairs at 2.94 Å, all at 6.43 Å and half of the Ni2–Ni2 pairs at 7.09 Å", "energy_meV_per_magnetic_atom": 0.0}, {"order": "parallel spins", "energy_meV_per_magnetic_atom": 0}, {"order": "spins opposed in none of the Ni1–Ni2 pairs at 2.94 Å, none at 6.43 Å and all of the Ni2–Ni2 pairs at 7.09 Å", "energy_meV_per_magnetic_atom": 0.0}, {"order": "spins opposed in all of the Ni1–Ni2 pairs at 2.94 Å, none at 6.43 Å and half of the Ni2–Ni2 pairs at 7.09 Å", "energy_meV_per_magnetic_atom": 1.1}]}, "structure": {"cell": {"a": 16.836, "b": 7.502, "c": 9.923, "beta": 123.09}, "sites": [["Ca", "4e", 0, 0.3373, 0.25], ["Ca", "8f", 0.1982, 0.027, 0.4589], ["Ni", "4a", 0, 0, 0], ["Ni", "4e", 0, 0.7907, 0.25], ["Si", "8f", 0.1259, 0.3263, 0.6513], ["Si", "8f", 0.1735, 0.2966, 0.1527], ["O", "8f", 0.0546, 0.3992, 0.6977], ["O", "8f", 0.0644, 0.0339, 0.7173], ["O", "8f", 0.0833, 0.1924, 0.4993], ["O", "8f", 0.0992, 0.1682, 0.0094], ["O", "8f", 0.1634, 0.5045, 0.0911], ["O", "8f", 0.1803, 0.2907, 0.3196], ["O", "8f", 0.2231, 0.2598, 0.8214]], "relaxed_in": "r²SCAN+U (U = 2.4 eV on Ni)", "starting_structure": "a calculated one from the Materials Project"}, "ground_state": {"method": "r²SCAN+U", "program": "dft", "energy_above_hull_meV_per_atom": 34}, "notes_on_the_results": {"notes": ["By their coarse meshes of k-points, the list's energies can be several meV off.", "The magnetic order is undecided, since the lowest states are too close to rank with confidence. One of them has opposed spins and no net moment, and the values are for another.", "This is the lowest state found from 13 collinear starts. The list's distances and energies, per Ni, are from rougher runs with fewer k-points, on the structure relaxed from parallel spins. With the full k-points, and relaxed only where that promised a gain, the best other state lies within 0.1 meV per Ni of it. In the rougher runs, an opposed order at +1.4 meV per Ni has a gap in r²SCAN+U that is 0.10 eV wider than parallel spins'. The list leaves out further states, from +0.7 up.", "The electrons with a U may settle in several states, and this is the lowest that a search found in this cell. A run that starts from free atoms' orbitals, with high parallel spins, ends instead in another insulating state with moments of 1.9 μB. That lies 18 meV per atom above the lowest state that a search of the orbitals finds, with both on a starting guess that a learned potential had relaxed and DFT hadn't."]}}